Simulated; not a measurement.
{"formula": "TlDySe2", "space_group": "R-3m", "property": "point defect", "of": {"defect": "Mn on Dy's site"}, "method": {"name": "HSE06 supercell at one k-point, with the atoms held where r²SCAN+rVV10 left them after a search in PBEsol, and corrected for its size", "program": "VASP 6.6.1, with our DFT code for the band gap and the permittivities, and pydefect 0.10.1 for the correction", "known_error": "Twelve levels of V to Ni in five semiconductors, none an oxide or halide, lay 0.2 eV too near the valence band on average and up to 0.75."}, "notes": ["Charges from +4 to −2 were calculated, in a supercell of 48 atoms whose images lie 11.5 Å apart. There, at one mean-value k-point, away from Γ, VASP relaxed 41 defect structures with PBEsol, and then, with r²SCAN+rVV10, the best at each charge that the defect held. A relaxation stops, often at its first step in the second functional, once it is predicted to gain under 4 meV more in the first or 8 meV in the second, and that gain is counted. One that runs out of steps may have up to 50 meV left. The size correction (after Kumagai and Oba) uses a static permittivity of 19 to 25 by axis.", "Where Mn has a partly filled d or f shell, its levels are less sure, since its structures and spins come from semilocal functionals, and a hybrid too can misplace such a shell.", "Only the nearest neighbours are listed, so longer bonds may be left out.", "The remaining notes are on the crystal's structure and ground state.", "Dy is calculated as trivalent, with its 4f electrons held in the core, so their moment and levels are left out. Its PAW file is pslibrary's, regenerated with an added f projector that was set by agreement with VASP.", "The gap in r²SCAN+rVV10 is typically 20 to 30% too narrow, by our tests.", "The ground state's values with spin–orbit coupling are our DFT code's without it, plus the changes that VASP finds in r²SCAN, since our DFT code can't add it with our PAW files that hold 4f electrons in the core."], "caution": "Some of these results are doubtful; see the notes after them.", "structure": {"cell": {"a": 4.127, "c": 23.085}, "sites": [["Tl", "3a", 0, 0, 0], ["Dy", "3b", 0, 0, 0.5], ["Se", "6c", 0, 0, 0.2353]], "relaxed_in": "r²SCAN+rVV10", "starting_structure": "a calculated one from the Materials Project"}, "values": {"host_band_gap_eV": 1.7, "stable_charges": [0, -1], "further_charges_may_be_stable": true, "transition_levels": [{"charges": "0/-1", "above_valence_band_eV": null, "below_conduction_band_eV": null}]}, "ground_state": {"method": "r²SCAN+rVV10", "program": "our DFT code", "energy_above_hull_meV_per_atom": 0, "magnetic_order_without_4f_moments": "none"}, "notes_on_the_results": {"notes": ["VASP then ran HSE06 on four of the defect's structures and on the perfect cell, with the atoms held. Those are the states that were stable in r²SCAN or might become so, with any other spin that lay lowest in PBEsol but that neither of the two could hold, and the hybrid hasn't tested any other charge. The valence-band top is the perfect cell's highest level, moved by r²SCAN's step from its k-point to the true top, and the gap of 1.7 eV is HSE06's by our DFT code. These values leave out spin–orbit coupling, which narrows the ground state's gap by 0.09 eV. The 4f electrons of Dy are held in the core, so any band edge, level or trapping that they would bring is left out.", "As the Fermi level rises through the gap, the defect's charge goes from 0 to −1. (0/−1) isn't settled: at a charge of 0, a further hole may well be held like the one before it, but this method can't show by how much. It isn't known whether the defect can turn positive.", "Counting from the valence-band top, the study from r²SCAN+rVV10's energies, in the same gap, has (0/−1) not settled.", "At a charge of −1, with five unpaired electrons and 97% of the atoms' spin on one Mn, it has 6 Se at 2.77 Å, where Dy had 6 Se at 2.86 Å.", "In HSE06 some of the charge is in a band at a charge of +4 and +2, so those are left out.", "These further numbers aren't settled. By HSE06's own states, at +4, +2, 0 and −1, (0/−1) lies 0.52 eV inside the valence band."]}, "run_times": {"this_property": ["Our DFT code, r²SCAN single point, 2 runs (4 atoms): 5 s (100 k-points) and 6 s (392 k-points) on 4 vCPUs (AMD EPYC).", "Our DFT code, r²SCAN single point with band energies, 4 runs (4 atoms): from 5 s (100 k-points, bands at 26 k-points) to 7 s (196 k-points, bands at 4 k-points) on 4 vCPUs, summing to 23 s.", "Our DFT code, HSE06 single point with band energies (4 atoms, 196 k-points, bands at 3 k-points): 51 s on 16 vCPUs (Intel Xeon).", "Our DFT code, r²SCAN DFPT Γ-point phonons, permittivity and Born charges with their ground state (4 atoms, 196 k-points, 256-point k-mesh for the field's response in a reduced basis, 2,376-point k-mesh for the sum of the electric susceptibility): 2.6 min on 16 vCPUs (Intel Xeon).", "pydefect, finite-size charge corrections, 45 runs: 1 to 4 s each on 4 vCPUs, summing to 1.8 min.", "Its runs, timed or not, include those on the perfect crystal, and the semilocal search for the defect's structures."]}}